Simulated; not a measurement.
{"formula": "RbCoF3", "space_group": "Pm-3m", "property": "the optical frequencies, with the atoms that move in each", "method": {"name": "lattice dynamics at Γ, starting from the crystal as relaxed in PBE", "program": "our DFT code", "run_in": "PBE", "as_run": ["Our DFT code calculated the vibrations at Γ by perturbation theory in PBE, for the relaxed crystal, in its magnetic order and averaged over that order's domains."], "in_general": "The harmonic frequencies at the zone centre of the primitive cell are calculated in the ground state's own method and magnetic order, for a metal or an insulator. They leave out the longitudinal shift, anharmonicity and the rest of the zone, so they can't show that a crystal is stable. Against 15 or more crystals' measurements, r²SCAN's and HSE06's highest frequency was typically 2 or 3% off, more if soft. Our DFT code gives the force constants, or VASP the forces on displaced atoms, from which our own scripts take them. The scripts impose the crystal's symmetry and the acoustic sum rule, and find the modes."}, "notes": ["Our DFT code calculated the vibrations at Γ by perturbation theory in PBE, for the relaxed crystal, in its magnetic order and averaged over that order's domains."], "values": {"lowest_optical_vibration_at_Γ_in_cm⁻¹": 114, "highest_vibration_at_Γ_without_the_longitudinal_shift_in_cm⁻¹": 326}, "structure": {"cell": {"a": 4.175}, "sites": [["Rb", "1a", 0, 0, 0], ["Co", "1b", 0.5, 0.5, 0.5], ["F", "3c", 0, 0.5, 0.5]], "relaxed_in": "PBE", "starting_structure": "a calculated one from the Materials Cloud three-dimensional crystals database, as copied in the data set Massive Atomic Diversity"}, "notes_on_the_results": {"notes": ["Optical vibrations at Γ in cm⁻¹, each with the element that has the largest share of its kinetic energy: 114 (×3, 57% Rb), 182 (×3, 100% F), 212 (×3, 65% F), 326 (×3, 91% F). In a polar crystal these are the transverse frequencies.", "Each element's frequency in cm⁻¹, if one of its atoms moved in every primitive cell, all in step, with the other atoms held, as a root mean square over sites and directions: Rb 88, Co 170 and F 232. The root mean square of all the frequencies at Γ, with the three acoustic ones as zero, is 199 cm⁻¹."]}, "run_times": {"this_calculation": ["Our DFT code, PBE DFPT Γ-point phonons with their ground state (10 atoms, 320 k-points, spin-polarised): 5.3 min on 16 vCPUs (AMD EPYC)."]}}